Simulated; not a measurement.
{"material": "R32 Ni₃S₂(10-11) on Fm-3m Rh₂P(100)", "family": "joints between two conductors", "design": {"substrate": "Rh2P", "film": "Ni3S2", "fit": 1}, "method": "One abrupt interface between two stoichiometric slabs in vacuum, at 0 K, with the film strained to the substrate. Indices are on the axes of each space group's standard setting. Each crystal was relaxed beforehand in r²SCAN+rVV10 in VASP. The learned potential PET-MAD ranked its faces and endings, and with D3 chose the arrangement, and but for magnetic metals and some other magnets set the film's thinning and inner displacements and each slab's far face, which DFT holds as they are. r²SCAN+rVV10 in our DFT code (PAW, 480 eV, dipole correction) relaxed up to 6 Å on each side of the interface, and the same atoms of each slab alone, for up to three pairs of endings. The values are those of the pair with the highest work of separation less the cost of its two cuts, which is the potential's less what the bare slabs gain in DFT.", "check_against_measurements": {"summary": "The works were compared with published values for 30 pairs. The 6 pairs of solid elements, whose values rest on estimated surface energies, were 0.27 J/m² off (root mean square), but the 24 of a metal on a carbide, nitride or boride, mostly measured as liquid drops and then raised by 28% (the median by which the solid metals' calculated surface energies exceed their liquids' measured surface tensions), were 1.3 J/m² too high on average, and their differences hardly beat predicting none (1.15 against 1.26 J/m²). The work functions of 41 faces, nearly all of elements, were 0.31 eV off, and 0.11 eV too low on average. Works between other compounds, and the distance, are unchecked. About a fifth of the library was added after this comparison: most of its magnets, ordered alloys and semimetals, every crystal of over 24 atoms, and those with Pr, Nd or a noble gas.", "properties": {"work of separation": {"bar": "missed, with an error in a change of 1.18 J/m², against a bar of 0.45 and 1.44 for predicting no change", "least_change_taken_as_resolved": "1.45 J/m²"}, "contact potential": {"bar": "missed, with an error in a change of 0.41 eV, against a bar of 0.30 and 0.82 for predicting no change", "least_change_taken_as_resolved": "0.45 eV"}}}, "warnings": ["Nothing tests how far the two crystals would react in time, or whether this interface could be grown. Other faces, endings or oxygen contents can give very different values."], "substrate": {"formula": "Rh2P", "space_group": "Fm-3m", "lattice_lengths_A": [5.498, 5.498, 5.498], "face": "(100)", "cells_in_the_ending": 1, "outer_planes_before_relaxing": "Rh₂, P at 1.4 Å, Rh₂ at 2.7 Å", "on_the_relaxed_bare_face": "each element's outermost atom lies at a depth of 0.0 Å for Rh and 1.3 Å for P", "bare_work_function_eV": 4.55}, "film": {"formula": "Ni3S2", "space_group": "R32", "lattice_lengths_A": [5.659, 5.659, 7.032], "face": "(10-11)", "cells_in_the_ending": 1, "outer_planes_before_relaxing": "NiS, Ni at 1.0 Å, NiS at 2.0 Å", "on_the_relaxed_bare_face": "each element's outermost atom lies at a depth of 0.0 Å for S and 0.2 Å for Ni", "note": "The lattice lengths are the unstrained crystal's, and the bare levels the strained film's.", "bare_work_function_eV": 4.74}, "fit": "1 cell of Ni₃S₂(10-11) on 1 of Rh₂P(100), with [01-1-1] along [011], in 15.1 Å² and 30 atoms; the film is strained by −2.9% and −3.8% in the plane and +3.6% along its normal", "values": {"work_of_separation_J_per_m2": 3.01, "shortest_distance_across_A": 2.32, "contact_potential_eV": 0.19}, "standard_errors": {}, "definitions": {"work_of_separation_J_per_m2": "The energy to part the interface into two relaxed slabs, with the film still strained.", "shortest_distance_across_A": "The shortest distance between an atom of the substrate and one of the film.", "contact_potential_eV": "The film's work function less the substrate's, on the bare faces that join."}, "search": ["the learned potential PET-MAD, with D3's dispersion, relaxed 32 placings of 2 pairs of endings, and has a work of separation of 3.32 J/m² for this one", "Rh₂P ends, before relaxing and in one cell of its face, in Rh₂, P at 1.4 Å, Rh₂ at 2.7 Å", "Ni₃S₂ ends, before relaxing and in one cell of its face, in NiS, Ni at 1.0 Å, NiS at 2.0 Å", "Ni₃S₂ is chiral, and the search may have laid it in either hand"], "other_endings": [], "bonding": "shortest distance across 2.32 Å (S–Rh, the film's atom first); contacts within 1.17 times their covalent radii and 0.7 Å of both atoms' shortest: S–Rh 13.2 per nm² at 2.32–2.37 Å, Ni–Rh 19.8 per nm² at 2.54–2.90 Å", "structure": {"cell_A": [[3.888, 0.0, 0.0], [0.0, 3.888, 0.0], [0.0, 0.0, 38.4]], "symbols": "P Rh Rh P Rh Rh P Rh Rh P Rh Rh P Rh Rh Ni S Ni S Ni Ni S Ni S Ni Ni S Ni S Ni", "substrate_atoms": 15, "positions_from_the_learned_potential_A": [[1.94, 1.94, 6.94], [0.0, 1.94, 8.15], [1.95, 0.0, 8.15], [0.0, 0.0, 9.54], [1.94, 3.89, 10.9], [3.89, 1.94, 10.9], [1.94, 1.94, 12.26], [-0.0, 1.94, 13.63], [1.94, -0.0, 13.63], [3.89, 0.0, 15.0], [1.94, 0.01, 16.39], [3.88, 1.95, 16.34], [1.92, 1.95, 17.74], [3.83, 1.85, 19.02], [1.84, 3.82, 19.17], [1.59, 2.92, 31.31], [2.46, 0.98, 31.46], [0.5, 0.94, 30.39], [0.52, 2.9, 29.31], [2.47, 1.88, 29.27], [1.45, 2.91, 27.27], [2.43, 0.97, 27.26], [0.45, 0.95, 26.21], [0.46, 2.94, 25.16], [2.41, 1.95, 25.15], [1.38, 2.98, 23.14], [2.38, 1.03, 23.1], [0.39, 1.02, 22.01], [0.45, 3.04, 20.93], [2.36, 2.09, 21.07]], "relaxed_positions_A": [[1.94, 1.94, 6.94], [0.0, 1.94, 8.15], [1.95, 0.0, 8.15], [0.0, 0.0, 9.54], [1.94, 3.89, 10.9], [3.89, 1.94, 10.9], [1.94, 1.94, 12.26], [0.0, 1.94, 13.63], [1.94, 0.0, 13.63], [3.89, -0.0, 15.01], [1.95, -0.01, 16.4], [3.89, 1.93, 16.34], [1.92, 1.93, 17.74], [3.84, 1.86, 19.01], [1.86, 3.84, 19.19], [1.57, 2.94, 31.32], [2.44, 1.0, 31.47], [0.47, 0.95, 30.4], [0.5, 2.91, 29.32], [2.45, 1.89, 29.28], [1.42, 2.93, 27.29], [2.41, 0.98, 27.27], [0.43, 0.97, 26.22], [0.45, 2.95, 25.17], [2.39, 1.96, 25.17], [1.4, 2.98, 23.15], [2.39, 1.04, 23.12], [0.4, 1.02, 22.01], [0.47, 3.04, 20.94], [2.38, 2.09, 21.08]], "largest_force_eV_per_A": 0.018}, "run_times": ["structure search with the learned potential PET-MAD and D3 (30 atoms): 93 s on 16 vCPUs (AMD EPYC).", "r²SCAN+rVV10 relaxation of a slab in our DFT code, 3 runs (15 to 30 atoms): 14 to 48 s each on 16 vCPUs (AMD EPYC).", "r²SCAN+rVV10 single point of a slab in our DFT code, 3 runs (15 to 30 atoms): 12 to 43 s each on 16 vCPUs (AMD EPYC)."]}